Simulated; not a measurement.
{"formula": "Ag3Sb", "space_group": "Pmm2", "property": "electron–phonon coupling and superconductivity", "method": {"name": "An attempt at harmonic phonons and their coupling to the electrons by linear response in r²SCAN, without spin–orbit coupling", "program": "dft", "known_error": "In our tests, several metals that have been made had an imaginary phonon in PBEsol, and of the 48 that didn't, three had one in r²SCAN."}, "notes": ["The remaining notes are on the crystal's structure and ground state.", "A real form can lie above another if it is made at high pressure or temperature. DFT can also misrank two forms, as r²SCAN puts rutile above anatase, and hcp Co above bcc."], "structure": {"cell": {"a": 3.261, "b": 4.681, "c": 5.165}, "sites": [["Ag", "1a", 0, 0, 0], ["Ag", "1b", 0, 0.5, 0.329], ["Ag", "1c", 0.5, 0, 0.4712], ["Sb", "1d", 0.5, 0.5, 0.82]], "relaxed_in": "r²SCAN", "starting_structure": "a calculated one from the Materials Project"}, "values": {"electron_phonon_coupling_lambda": null, "superconducting_temperature_K": null}, "ground_state": {"method": "r²SCAN", "program": "dft", "energy_above_hull_meV_per_atom": 115, "magnetic_order": "none"}, "notes_on_the_results": {"notes": ["No value is given. In r²SCAN it has an imaginary harmonic phonon, of 5.2i meV at q = (0, 0.5, 0.5) in the reciprocal axes of the cell that is given. The crystal may distort, or be held by its atoms' own motion, or the functional may be wrong. In that phonon, Sb has 100% of the atoms' mean square displacement. That displacement is 100% along a. Of the mean square motion between Sb and its nearest neighbours (Ag), 23% is along the bonds and the rest across them.", "The remaining notes are on the crystal's structure and ground state.", "Another structure of this formula, a measured one (COD 1510041) in space group Pmmn, lies 70 meV per atom below the crystal."]}, "run_times": {"this_property": ["r²SCAN single point (4 atoms, 120 k-points): 5 s on 4 vCPUs (AMD EPYC).", "r²SCAN relaxation (4 atoms, 480 k-points, 8 steps): 21 s on 4 vCPUs (AMD EPYC).", "r²SCAN relaxation (4 atoms, 2,520 k-points, 7 steps): 20 s on 16 vCPUs (AMD EPYC).", "r²SCAN DFPT electron–phonon coupling with its ground state, Boltzmann resistivity and Eliashberg equations, stopped early after an imaginary phonon (4 atoms, 432 k-points, 16-point q-mesh): 97 s on 60 vCPUs (Intel Xeon).", "Together these used 1.7 vCPU-hours."]}}